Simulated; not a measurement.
{"film": "CoSi2", "face": "CoSi₂(110)", "precursor": "Co2(CO)8", "co_reactants": ["SiCl4", "H2"], "about": "A calculated cycle of thermal atomic layer deposition (ALD), in growth on one face of the film itself, so it says nothing of nucleation on another material. Its values are calculated, and use a measurement only where they say so. The precursor and the process may never have been tried, and volatility wasn't calculated. * marks an adsorbed species, (g) a gas and (s) a solid. Formulas show which atoms are joined, and no multiple bonds.", "caveat": "In rev-vdW-DF2's tests of this slab with Cl, CO and an adatom, a finer k-mesh than the energies' moved an energy of adsorption by up to 0.03 eV (1.8%), a wider cell (where the site was the same) by 0.02 eV (1.3%), and more held layers by 0.03 eV (1.8%), where the percentages are of those energies' mean size.", "series": ["Thermal ALD on CoSi₂(110) with SiCl4 and then H2, in which the metal's precursor changes", "Thermal ALD on CoSi₂(110) from Co2(CO)8, in which the co-reactant changes", "Thermal ALD from Co2(CO)8 and SiCl4 and then H2, in which the film or its face changes"], "conditions": "Co2(CO)8 at 10 Pa for 2 s, then SiCl4 at 100 Pa for 10 s, then H2 at 100 Pa for 10 s, each followed by 5 s in vacuum. Single Co(CO)4 units are in equilibrium with larger molecules, which are taken to land as such units with no barrier.", "method": {"slab": "The slab was cut from the crystal at rev-vdW-DF2's lattice (a = 5.349 Å), and is 7.6 Å thick, with its lowest 60% of atoms held and Co and Si outermost. In rev-vdW-DF2 its surface energy is 16% above that of the lowest face that was tried, (111), at chemical potentials midway between those of the film's equilibria with its two neighbouring solids.", "dft": "Plane-wave PAW DFT in our DFT code. Each adsorbed fragment and each step was calculated alone on a slab about 11 to 14 Å wide. Learned potentials proposed poses and paths, and rev-vdW-DF2 gave the structures and the adsorbates' harmonic vibrations. r²SCAN+rVV10, optB88-vdW and RPBE are single points on those. optB88-vdW is close kin to rev-vdW-DF2, so their agreement shows little. RPBE has no dispersion, and can leave a molecule unbound on those structures, which acts as a false barrier to its landing, so its kinetics means little for bulky precursors.", "network": "The steps were listed by rule: the loss of each ligand, the scissions of small fragments, chosen transfers of H and of ligands, and the ways to volatile products. A step outside that list may be faster. A metal complex or silane that any of our cycles doses is taken only in the pose in which it lands, even where a step makes it on the face. Some have a form that is lower by 0.2 to about 2 eV, so such a step can be far too slow. No step here joins C* to C2*, which can matter. ", "rates": "Harmonic transition-state theory, on the adsorbates' own modes less a saddle's lowest, with those under 50 cm⁻¹ raised to that, and ideal gases with their full entropy. There's no tunnelling, and equivalent paths count once. Diffusion and a molecule's landing in its adsorbed state are assumed to have no barrier. An atom joins or leaves a solid, with no barrier, as a bare adatom. On a flat face a lone one usually lies well above the solid, so the last ligand may leave more easily at a real step or island. A metal atom can also do so with one of the face's O, as at a kink, and in a further run with one halogen. Either can give etching, which may or may not be real. Where DFT's layers of a compound film's own elements, or of Al or Zn, gather into islands, atoms also pass straight between those and the solids, which can speed etching as well as growth, though a step's values are a lone adatom's. Other atoms first have to leave theirs.", "simulation": "Our own mean-field rate equations, with 15 sites a nm² and nothing fitted to measurements, ran from the clean face for up to 100 cycles. Residues can go on building up for thousands, so even a growth that isn't marked as still changing may later fall, or stop. By-products never return, one with a metal, Si or B but no C or H leaves no faster than its vapour pressure in that functional allows (where it isn't also a reactant, and the calculated solids and 100 Pa of O2 can make it up; RPBE's is often many powers of ten above the others', and can give false etching), and the face keeps its structure. In a cycle, residues stay on top and block the face, and a solid that their chemical potentials favour is only noted. The precursor was also run by itself, on the steps that all its cycles on this face share, and once more with its metal's carbides, nitrides, oxides and phosphides free to grow and one atomic layer of the film within reach. Any carbon of its own can also become graphite, with no barrier, in a third such run, and in no other. In those three its own O, and its N except on a nitride, are crowded as its other fragments are. No other solid has a surface of its own, so the model can miss the growth of an oxide that ends a real window. The cycles ended sooner only where they repeated exactly, or were very slow to integrate. Any others are marked as still changing if their deposit varied by over 5% plus 0.005 atoms a nm² in the last 30, unless they swing. A swing's mean can depend on the time steps. The metal and each calculated compound of the film's two elements can grow, with no barrier to nucleation or to mixing, though a bare metal atom reaches a compound only through its pure solid, and one atomic layer of the earlier film can react in each cycle, or in the whole of a reactant's run by itself. Many windows rest on that depth. Si or B that nothing takes up stays adsorbed, so its dose limits itself by assumption. Bare foreign adatoms that are under 1e-20 a site name no solid, unless the face also holds islands of them, or bare carbon chains.", "crowding": "A fragment's binding weakens as in DFT's layers of it, or of one with the same two or more atoms other than H, and steeply beyond the densest, which a small cell can make too sharp for a large ligand. Any other, and NH3, is raised by the layer's spreading pressure times its van der Waals footprint, and if it's volatile by at most its binding. Any attraction in DFT's layers is left out, unless single atoms gather into islands. A gas with a calculated vapour pressure counts as volatile above 1e-4 Pa, a sharp switch that can itself start or stop the growth. Only this cycle's own layers lend their curves, so another cycle on this face may crowd the same fragment differently. A molecule that may lie on top of the layer takes almost no room, so one that evaporates slowly can pile up past a layer. A metal complex's saddle is raised as its reactants are, and any other by the mean of its two sides. There are no hydrogen bonds between unlike species, so NH3 and H2O are hindered too much. In 5678 of our rev-vdW-DF2 calculations of a fragment or a saddle in a layer of another, made after this rule was chosen, the mean rise was 0.52 eV, and 0.80 eV by this rule, whose mean error was 0.50 eV (77% of the rises' mean size). 40% of those layers were of O, CO, Cl or F, and 75% on pure metals. A full layer can jam, since a step's products need their whole size in it, which can give a false lack of growth. Growth can be very sensitive to those sizes: making one residue 7% smaller cut one cycle's a hundredfold, and giving fragments that differ only in H their own sizes, in place of one, moved some onsets by over 200 K, in several functionals alike. The model also assumes that H crowds only H, that bare metal atoms crowd only each other, that a co-reactant's own O, N, halogen, Si, B, Al or Zn species crowd only each other (but for O beside a halide or oxide precursor), and that all the rest crowd each other. In DFT's layers those groups do crowd each other. The assumption stands in for a real layer's defects and for reactions on top of it, so the groups' amounts can add up to more than a real face holds. One further run has a single group."}, "checks_against_measurements": ["This model missed our pass mark against published processes (70% of each outcome right, and temperatures within 50 K, better than guessing their median and 75% in order). So did an earlier version, whose cases guided its changes. It ran at its own doses, on flat faces, and is fitted to no case, but wasn't built blind to any. Growth counted, self-limited or not, at any temperature that the paper tried, unless one foreign solid stayed favoured. The figures are rev-vdW-DF2's. Its new cases are too few for a pass. Of 6 processes that grew the metal, it grew it in 3, but all of those are just old cases with one more dose. In 6 that grew an oxide or a nitride, it grew no metal, but nothing else either. For 7 precursors, its temperatures of decomposition were a mean 219 K from the published ones (42% of the absolute temperature; +162 K with its sign), or 120 K (23%; +40 K) if their carbon can become graphite, against 85 K for guessing their median. Many of the published ones are only upper bounds, and one is disputed. On the old cases, which are no test of the changes, it grew the metal in 19 of the 24 that did (RPBE in 4, and rev-vdW-DF2 in 2 if every adsorbate crowds every other), and wrongly in 3 of the 11 that didn't. It was off by 78 K (16%; +58 K) in 18 lowest reported temperatures of growth, against 47 K for guessing, and by 267 K (50%; +255 K) in 8 of decomposition, or 126 K (24%; +37 K) with graphite, against 86 K. Temperatures outside 50 to 650 °C count as those ends, and without graphite 9 of the 15 precursors didn't decompose below 650 °C. Most of the processes that grew the metal burn the ligands of Ru, Rh or Ir, and none confirms the model's growth from a chloride, or of a silicide or an aluminide.", "The model also missed our pass mark on published processes for Co, Cu, Ni, Pt, W and four nitrides, with no silicide or aluminide among them. They were listed beforehand, but the model was then changed after runs on closely related cycles, and a few weren't calculated. In rev-vdW-DF2 it grew the metal in 13 of 15 that did (7 if every adsorbate crowds every other, and 4 in RPBE), though two of those were only a Cu precursor's own decomposition. The count stayed at 13 until more of nitrogen's steps were added, which made it 14, but that came after these results had been seen, so the gain is no test. It grew the metal in just 2 of 12 more that had been set aside as poorer tests. It grew a conducting nitride in 2 of 10 that did, and only from 450 °C. Of 28 that gave an oxide, another nitride or nothing, it wrongly grew the conductor in 11 (4 with that crowding), and nothing in 14. With O₂ or O₃ as the only co-reactant, all 12 processes of Co, Cu, Ni and W really gave oxides, but it gave the metal in 7. It was off by a mean 122 K (23% of the absolute temperature; +89 K with its sign) in 11 lowest reported temperatures of growth, most of all on the nitrides, against 79 K for guessing their median. In 11 temperatures of decomposition, many only bounds and none on Cu or Ni, it was off by 264 K (51%; +264 K), or 135 K (26%; +84 K) with graphite, against 66 K. Those figures count as 650 °C the 2 that didn't grow below that, and the 7 that didn't decompose (1 with graphite).", "Against the tabulated enthalpies of 26 whole reactions of 12 precursors (halides, carbonyls and RuO₄), for each molecule of precursor, the mean absolute error was 1.57 eV (47% of the mean size) in rev-vdW-DF2, 1.59 (47%) in r²SCAN+rVV10, 1.94 (57%) in optB88-vdW and 1.76 (52%) in RPBE. Every one was too far uphill in every method, so the methods' spread doesn't show this error. VASP repeated three of them in all but RPBE, and was a further 0.05 to 0.36 eV uphill (2% to 13% of the error). In rev-vdW-DF2, 93 differences between them of over 0.3 eV (5.1 on average) were 15% off, and 95% had the right sign. So rev-vdW-DF2 missed our pass mark (0.5 eV and 15%). For 3 that burn two precursors' ligands, the mean absolute error was 5.53 eV (8.9% of the mean size) in rev-vdW-DF2, 4.46 (7.1%) in r²SCAN+rVV10, 5.67 (9.1%) in optB88-vdW and 4.88 (7.8%) in RPBE. So rev-vdW-DF2 missed our pass mark (the same).", "Against 15 barriers of small molecules on Ru, Rh, Ir and NiAl, derived from measurements (three are those of functionals that match molecular beams, one of them RPBE), the mean absolute error was 0.41 eV (46% of the mean size) in rev-vdW-DF2, 0.50 (55%) in r²SCAN+rVV10, 0.35 (39%) in optB88-vdW and 0.16 (18%) in RPBE. On average rev-vdW-DF2 put the 7 from the gas 0.56 eV (77%) too low, the 5 splittings on the surface 0.29 eV (31%) too low and the 3 recombinations 0.28 eV (22%) too high. In rev-vdW-DF2, 29 differences between them of over 0.2 eV (0.87 on average) were 58% off, and 86% had the right sign. So rev-vdW-DF2 missed our pass mark (0.2 eV and 25%, with differences under 50% off and 85% right in sign). RPBE met it. Trends between faces are barely tested. No measured case had a halogen, a precursor or a large ligand, or was on Mo or a silicide.", "Against 9 binding energies of H, O and small molecules on Ru, Rh and Ir, derived from measurements, the mean absolute error was 0.33 eV (29% of the mean size) in rev-vdW-DF2, 0.49 (43%) in r²SCAN+rVV10, 0.33 (29%) in optB88-vdW and 0.29 (25%) in RPBE. In rev-vdW-DF2, all of them were too strong. RPBE's error is mostly that of NH₃ and two alkanes, which it binds too weakly or not at all. In rev-vdW-DF2, 7 differences between them of over 0.2 eV (0.61 on average) were 25% off, and 100% had the right sign. So rev-vdW-DF2 missed our pass mark (0.2 eV and 25%, with differences under 50% off and 85% right in sign). Trends between faces are barely tested. No measured case had a halogen, a precursor or a large ligand, or was on Mo or a compound."], "this_network": {"fragments": 57, "steps": {"with a saddle": 80, "with no saddle on their lowest proposed path": 2, "dropped, since a fragment of theirs falls apart by itself": 2}, "layers": 16}, "how_steps_are_given": "Each functional's list is the reaction energy and the barrier (electronic, in eV), and log10 of the rate constant per second at 200, 300 and 400 °C. All are for the bare face, and count from reactants that lie apart, so crowding changes them. A rate is the constant times each reactant's coverage, and a landing's is for one site at its dose's pressure. The bonds and the prefactor are rev-vdW-DF2's, and the prefactor goes with the electronic barrier at 300 °C. The lists of fastest steps rank only scissions, chosen transfers and desorption, and not additions or most other reverse steps, which may be faster.", "cycle": {"simulation": "rev-vdW-DF2's at 225 °C", "outcome": "unlimited growth, off the film's composition, with solid C favoured", "its last cycle's balance for each Co atom, to two figures, without traces but with side reactions, which an endless supply of gas can make huge": "Co(CO)4(g) → Co(s) + 4 CO(g)", "route": "One closed route along that cycle's net flows, for one unit of Co. Others run beside it, so its net reaction needn't be the balance. On balance this route takes up no SiCl4 and H2.", "net": {"reaction": "Co(CO)4(g) → Co(s) + 4 CO(g)", "electronic energy, and free energy at 200, 300 and 400 °C with each gas at 1 bar, in eV": {"rev-vdW-DF2": [2.36, 0.28, -0.11, -0.5], "r²SCAN+rVV10": [2.46, 0.37, -0.02, -0.41], "optB88-vdW": [2.31, 0.22, -0.17, -0.56], "RPBE": [2.2, 0.11, -0.28, -0.67]}, "agreement": "The functionals agree on the sign at 300 °C, where they differ by up to 0.26 eV, or 179% of its mean size.", "by_other_methods": {"about": "Enthalpy at 298 K, partly from measurement. The gases and the solid's free atoms are in each method, in Gaussians, with rev-vdW-DF2's vibrations. The atoms condense by their elements' measured enthalpies of sublimation (CRC Handbook, 2000), and a compound forms from its elements in rev-vdW-DF2. It has no spin–orbit coupling, whose lowering of a heavy atom would put deposition further downhill. No rate or simulation uses it. Against the tabulated enthalpies of 12 reductions of gaseous halides and oxides by H₂, the mean absolute error was 0.46 eV (20% of the mean size) in ωB97M-V, 0.55 (23%) in ωB97M(2) and 0.35 (15%) in CCSD(T). So ωB97M-V missed our pass mark (0.5 eV and 15%). On the 26 reactions by which the slabs' methods were checked, the mean absolute error was 0.72 eV (21% of the mean size) in ωB97M-V, 0.85 (25%) in ωB97M(2) and 0.32 (9.4%) in CCSD(T). On the 3 that burn ligands, the mean absolute error was 1.68 eV (2.7% of the mean size) in ωB97M-V, 1.68 (2.7%) in ωB97M(2) and 0.32 (2.1%) in CCSD(T) (on the 1 that gave a value). No scored case had Rh or Ir. The double hybrid ωB97M(2) can break down on Ni and Co complexes: it gives 4.0 eV for Ni(CO)4 → Ni + 4 CO, over twice CCSD(T)'s 1.9. No scored case had Co.", "enthalpy_at_25_°C_eV": {"ωB97M-V": 0.01, "ωB97M(2)": 2.95}}}, "doses": [{"dose": "Co2(CO)8", "sum": "Co(CO)4(g) → Co(s) + 4 CO(g)", "steps": [{"step": "Co(CO)4(g) → Co(CO)4*", "rev-vdW-DF2": [-1.82, 0.0, 2.8, 3.7, 3.7], "r²SCAN+rVV10": [-2.02, 0.0, 3.7, 3.7, 3.7], "optB88-vdW": [-1.77, 0.0, 3.1, 3.7, 3.7], "RPBE": [-0.4, 0.0, 1.3, 0.7, 0.4]}, {"step": "Co(CO)4* → Co(CO)3* + CO*", "rev-vdW-DF2": [-2.02, 0.0, 13.0, 13.1, 13.1], "r²SCAN+rVV10": [-2.07, 0.0, 13.0, 13.1, 13.1], "optB88-vdW": [-2.01, 0.0, 13.0, 13.1, 13.1], "RPBE": [-2.28, 0.0, 13.0, 13.1, 13.1], "bonds_at_the_saddle": "Co–C 3.75 Å", "log10_prefactor": 13.1}, {"step": "Co(CO)3* → Co(CO)2* + CO*", "rev-vdW-DF2": [-0.3, 0.31, 9.8, 10.4, 10.8], "r²SCAN+rVV10": [-0.3, 0.44, 8.4, 9.2, 9.7], "optB88-vdW": [-0.36, 0.28, 10.1, 10.6, 10.9], "RPBE": [-0.39, 0.3, 9.9, 10.4, 10.8], "bonds_at_the_saddle": "Co–C 2.16 Å", "log10_prefactor": 13.1}, {"step": "Co(CO)2* → Co(CO)* + CO*", "note": "Its lowest proposed path had no saddle. Any further barrier is the height of a pose on that path over the lowest one.", "rev-vdW-DF2": [-1.37, 0.12, 12.2, 12.5, 12.7], "r²SCAN+rVV10": [-1.51, 0.19, 11.4, 11.8, 12.1], "optB88-vdW": [-1.23, 0.22, 11.1, 11.6, 11.9], "RPBE": [-1.32, 0.22, 11.1, 11.6, 12.0], "log10_prefactor": 13.5}, {"step": "Co(CO)* → Co* + CO*", "rev-vdW-DF2": [-0.18, 0.56, 6.8, 7.8, 8.5], "r²SCAN+rVV10": [-0.1, 0.66, 5.8, 7.0, 7.8], "optB88-vdW": [-0.23, 0.59, 6.5, 7.6, 8.3], "RPBE": [-0.23, 0.62, 6.2, 7.3, 8.1], "bonds_at_the_saddle": "Co–C 2.11 Å", "log10_prefactor": 12.7}, {"step": "CO* → CO(g)", "times": "4", "rev-vdW-DF2": [1.72, 1.72, -1.8, 1.2, 3.3], "r²SCAN+rVV10": [1.85, 1.85, -3.2, 0.1, 2.4], "optB88-vdW": [1.71, 1.71, -1.7, 1.3, 3.4], "RPBE": [1.39, 1.39, 1.7, 4.1, 5.8], "log10_prefactor": 16.3}, {"step": "Co* → Co(s)", "reaction_energy_eV": {"rev-vdW-DF2": 1.18, "r²SCAN+rVV10": 1.08, "optB88-vdW": 1.07, "RPBE": 1.26}}]}]}, "competing_reactions": {"fastest_steps_of_each_reactant_and_ligand": {"Co(CO)4*": [{"step": "Co(CO)4* → Co(CO)3* + CO*", "values": "as above"}, {"step": "Co(CO)4* → Co(CO)4(g)", "rev-vdW-DF2": [1.82, 1.82, 0.3, 3.6, 5.8], "r²SCAN+rVV10": [2.02, 2.02, -1.8, 1.8, 4.3], "optB88-vdW": [1.77, 1.77, 0.9, 4.0, 6.2], "RPBE": [0.4, 0.4, 13.0, 13.1, 13.1], "log10_prefactor": 19.6}], "SiCl4*": [{"step": "SiCl4* → SiCl4(g)", "rev-vdW-DF2": [0.42, 0.42, 11.8, 12.4, 12.7], "r²SCAN+rVV10": [0.51, 0.51, 10.9, 11.6, 12.1], "optB88-vdW": [0.53, 0.53, 10.6, 11.4, 11.9], "RPBE": [-0.26, 0.0, 13.0, 13.1, 13.1], "log10_prefactor": 16.1}, {"step": "SiCl4* → SiCl3* + Cl*", "rev-vdW-DF2": [-0.99, 0.47, 7.2, 8.1, 8.7], "r²SCAN+rVV10": [-1.09, 0.6, 5.8, 6.9, 7.7], "optB88-vdW": [-0.89, 0.51, 6.8, 7.8, 8.4], "RPBE": [-0.53, 0.81, 3.6, 5.0, 6.1], "bonds_at_the_saddle": "Si–Cl 2.06 Å", "log10_prefactor": 12.2}], "H2*": [{"step": "H2* → 2 H*", "rev-vdW-DF2": [-0.13, 0.21, 12.0, 12.3, 12.5], "r²SCAN+rVV10": [-0.29, 0.2, 12.2, 12.5, 12.7], "optB88-vdW": [-0.09, 0.25, 11.7, 12.0, 12.3], "RPBE": [-0.07, 0.24, 11.8, 12.1, 12.3], "bonds_at_the_saddle": "H–H 1.38 Å", "log10_prefactor": 14.2}, {"step": "H2* → H2(g)", "rev-vdW-DF2": [0.39, 0.39, 11.3, 11.8, 12.2], "r²SCAN+rVV10": [0.52, 0.52, 9.9, 10.7, 11.2], "optB88-vdW": [0.36, 0.36, 11.6, 12.1, 12.4], "RPBE": [0.22, 0.22, 13.0, 13.1, 13.1], "log10_prefactor": 15.3}], "CO*": [{"step": "CO* → CO(g)", "values": "as above"}, {"step": "CO* → C* + O*", "rev-vdW-DF2": [-0.12, 2.06, -9.5, -5.8, -3.2], "r²SCAN+rVV10": [-0.36, 2.14, -10.3, -6.5, -3.8], "optB88-vdW": [-0.15, 2.07, -9.5, -5.8, -3.2], "RPBE": [0.16, 2.39, -13.0, -8.6, -5.6], "bonds_at_the_saddle": "C–O 1.78 Å", "log10_prefactor": 12.4}]}, "the_precursor_alone": {"about": "One dose and purge of the precursor on the clean face at 400 °C, in rev-vdW-DF2's simulation.", "gases_given_off_less_taken_up_per_nm2": {"CO(g)": 320, "Co(CO)4(g)": -82}, "left_on_each_nm2": {"Co(CO)*": 5.5, "Co*": 5.0}, "one_of_its_routes": "Co(CO)4(g) → Co(s) + 4 CO(g)", "steps": [{"step": "Co(CO)4(g) → Co(CO)4*", "values": "as above"}, {"step": "Co(CO)4* → Co(CO)3* + CO*", "values": "as above"}, {"step": "Co(CO)3* → Co(CO)2* + CO*", "values": "as above"}, {"step": "Co(CO)2* → Co(CO)* + CO*", "values": "as above"}, {"step": "Co(CO)* → Co* + CO*", "values": "as above"}, {"step": "CO* → CO(g)", "times": "4", "values": "as above"}, {"step": "Co* → Co(s)", "values": "as above"}]}, "by_thermodynamics": {"about": "Each reactant's most favourable overall reaction by itself or with the film, whatever its rate, among the calculated solids and this network's gases, by rev-vdW-DF2's free energy at 300 °C.", "Co2(CO)8": {"reaction": "7 CoSi2(s) + Co(CO)4(g) → 8 CoSi(s) + 2 SiO2(s) + 4 SiC(s)", "electronic energy, and free energy at 200, 300 and 400 °C with each gas at 1 bar, in eV": {"rev-vdW-DF2": [-14.39, -12.35, -11.95, -11.54], "r²SCAN+rVV10": [-15.42, -13.38, -12.98, -12.57], "optB88-vdW": [-14.68, -12.64, -12.24, -11.83], "RPBE": [-11.24, -9.2, -8.8, -8.38]}, "agreement": "The functionals agree on the sign at 300 °C, where they differ by up to 4.18 eV, or 36% of its mean size."}, "SiCl4": "none", "H2": "none"}, "decomposition_in_the_gas": {"method": "Single points in Gaussian bases in our DFT code, on PBE0-D3(BJ) structures, for the single steps that a search with the learned potential OrbMol-v2 found likeliest. Saddles have transition-state theory's rates, and bonds that break without one a ceiling, from rejoining at every collision. The rates are for 10 Pa of the vapour in 100 Pa of N2, and are forward ones alone, so less is lost where the products rejoin. Surfaces, chains and routes of several steps aren't counted, and can be far faster. Against 5 measured rates of silanes' and aluminium alkyls' eliminations at high pressure, the rates were off by a mean factor of 18.1 in ωB97M-V, 19.8 in PBE0-D3(BJ) and 86.0 in r²SCAN-D4. As free-energy barriers, in ωB97M-V, 8 differences between them of over 0.2 eV (0.68 on average) were 29% off, and 100% had the right sign. So ωB97M-V missed our pass mark (tenfold, with differences under 50% off and 85% right in sign). No transition metal's rate was checked, nor the slowing at low pressure. These rates aren't in the simulation.", "Co2(CO)8": {"fastest_at_400_°C": "Co(CO)4 → Co(CO)3 + CO", "doubts": ["Some of these results are doubtful; see the notes after them."], "log10 of a ceiling on the calculated channels' forward rate per second at 200, 300 and 400 °C": {"ωB97M-V": [3.9, 5.0, 5.7], "PBE0-D3(BJ)": [2.6, 4.2, 5.1], "r²SCAN-D4": [4.0, 2.8, 4.0], "ωB97M(2)": [-4.2, -0.1, 2.8], "CCSD(T)": [4.8, 3.4, 4.5]}, "note": "The rate also counts the bridged molecule's own channels, which fade as it splits, so it can fall with temperature.", "notes_on_the_results": {"doubts": ["ωB97M-V's energy of Co(CO)4 → Co(CO)3 + CO is 36 kJ/mol below CCSD(T)'s 147 (both electronic), so the main value is unsure.", "The energy of Co(CO)4 → Co(CO)3 + CO by ωB97M(2) lies 40 kJ/mol outside the other functionals' 111 to 160 (all electronic). Either side may be wrong."]}}, "SiCl4": {"fastest_at_400_°C": "SiCl4 → SiCl3 + Cl", "log10 of a ceiling on the calculated channels' forward rate per second at 200, 300 and 400 °C": {"ωB97M-V": [-33.7, -25.2, -19.3], "PBE0-D3(BJ)": [-31.8, -23.6, -18.0], "r²SCAN-D4": [-31.6, -23.5, -17.9], "ωB97M(2)": [-33.3, -24.9, -19.1], "CCSD(T)": [-32.7, -24.4, -18.6]}}, "H2": {"fastest_at_400_°C": "H2 → 2 H", "log10 of a ceiling on the calculated channels' forward rate per second at 200, 300 and 400 °C": {"ωB97M-V": [-39.8, -31.6, -25.8], "PBE0-D3(BJ)": [-38.0, -30.1, -24.5], "r²SCAN-D4": [-39.4, -31.3, -25.6], "ωB97M(2)": [-39.8, -31.6, -25.8], "CCSD(T)": [-40.2, -31.9, -26.1]}}}}, "simulated_growth": {"about": "Simulated every 25 °C. Growth is the metal's atoms a nm² in the last cycle, and counts from 0.15. It's unlimited, as in chemical vapour deposition, if it's over 30 or if a dose of the precursor by itself still deposits over a quarter as much after 200 to 1,900 s of it, on the shared steps, which lack any traps or routes that this cycle's add. That deposit may then still be changing, by tenfold or more. What one reactant deposits otherwise is named at about that share, and etching is a net loss of the metal. Such rates assume an endless supply of gas. Self-limited growth needn't be saturated, since the cycle may clear the residues that stop a reactant by itself. A window is where growth is self-limited, the metal's share of the deposit is within 9 at.% of the film's, the precursor doesn't go on depositing with its residues, and no foreign solid is named. One is named only if it's favoured at the end of every dose (in unlimited growth, of the precursor's), among the elements and the incomplete set of compounds, nearly all binary, that were calculated. The face also has to hold over one atom a nm² of each of its foreign elements, even if only in whole ligands, so a solid may be favoured within a window too. Of several, the one that gains most for each of its atoms is named, though another may be more stable. All four functionals put every checked deposition from a halide, a carbonyl or RuO4 too far uphill, by about half of its enthalpy's mean size, so a lack of growth, or etching, may be false even where they agree.", "doubt": "Any metal from the precursor by itself grows at this compound face's rates, though it would soon cover the face, so such growth may be false. The precursor's carbon has no sink in the model's main runs, so any that stays shuts the face, and limits the growth by assumption. A lack of deposition by the precursor alone, or a window's upper end, is therefore no sign that it's stable. In the other limit, if its carbon can also become graphite with no barrier, which may be too easy, the precursor alone first goes on depositing at 225 °C in rev-vdW-DF2. Only bare C atoms and chains become graphite, so any other fragments can jam the face, and delay that by over 100 K.", "rev-vdW-DF2": {"outcomes": {"50 °C": "no growth of CoSi2, with solid SiO2 favoured", "75 to 200 °C": "no growth of CoSi2", "225 to 650 °C": "unlimited growth, off the film's composition, with solid C favoured"}, "°C": [100, 150, 200, 250, 300, 350, 400], "Co in a cycle": [0, 0.03, 0.13, 1.2, 5.4, 19, 58], "Si in a cycle": [0, 0, 0, 0, 0, 0, 0.021], "Co from the precursor alone, with no sink for its carbon": [0, 0.03, 0.13, 1.2, 5.4, 19, 58], "Co from the precursor alone, if its residues can form solids, and its carbon graphite, with no barrier": [0, 0.03, 0.13, 1.2, 5.4, 19, 58], "still_changing_in_the_last_cycle": "50 to 75 °C", "earlier_cycles_that_did_grow_where_the_last_doesn't,_if_ten_or_more": {"200 °C": 18}, "C left in broken ligands by its first dose": [0, 0, 0, 0, 0, 0, 0], "at_200_°C_where_the_cycles_give_no_growth": {"left_on_each_nm2": {"Co(CO)*": 5.6, "Co*": 5.0, "CoCl*": 5.0}, "most_limiting_step": "CO* → CO(g), in the dose and purge of Co2(CO)8. Its barrier on the bare face is 1.72 eV. Made ten times faster both ways, it raises the growth a few cycles later from 0.13 to 0.29, the most of 6 tried that pile up no residue. Over the last 20 of 200 more cycles the mean growth is 0.29 with that haste, and 0.13 without."}}, "r²SCAN+rVV10": {"outcomes": {"50 °C": "no growth of CoSi2, with solid SiO2 favoured", "75 to 150 °C": "no growth of CoSi2", "175 to 200 °C": "unlimited growth, off the film's composition", "225 to 650 °C": "unlimited growth, off the film's composition, with solid C favoured"}, "°C": [100, 150, 200, 250, 300, 350, 400], "Co in a cycle": [0.0071, 0.12, 0.82, 2.6, 7.8, 24, 71], "Si in a cycle": [0, 0, 0, 0, 0, 0.0065, 0.041], "Co from the precursor alone, with no sink for its carbon": [0.0096, 0.12, 0.82, 2.6, 7.8, 24, 71], "Co from the precursor alone, if its residues can form solids, and its carbon graphite, with no barrier": [0.0096, 0.12, 0.82, 2.6, 7.8, 24, 71], "earlier_cycles_that_did_grow_where_the_last_doesn't,_if_ten_or_more": {"150 °C": 34}, "C left in broken ligands by its first dose": [0, 0, 0, 0, 0, 0, 0], "at_150_°C_where_the_cycles_give_no_growth": {"left_on_each_nm2": {"Co(CO)*": 5.6, "Co*": 5.0, "CoCl*": 5.0}, "most_limiting_step": "Co(CO)4(g) → Co(CO)4*, in the dose and purge of Co2(CO)8. Its barrier on the bare face is 0.00 eV. Made ten times faster both ways, it raises the growth a few cycles later from 0.12 to 0.25, the most of 6 tried that pile up no residue. Over the last 20 of 200 more cycles the mean growth is 0.24 with that haste, and 0.12 without."}}, "optB88-vdW": {"outcomes": {"50 °C": "no growth of CoSi2, with solid SiO2 favoured", "75 to 150 °C": "no growth of CoSi2", "175 to 650 °C": "unlimited growth, off the film's composition, with solid C favoured"}, "°C": [100, 150, 200, 250, 300, 350, 400], "Co in a cycle": [0.0092, 0.046, 0.67, 5.1, 21, 75, 240], "Si in a cycle": [0, 0, 0, 0, 0, 0.021, 0.13], "Co from the precursor alone, with no sink for its carbon": [0.0088, 0.044, 0.67, 5.1, 21, 75, 240], "Co from the precursor alone, if its residues can form solids, and its carbon graphite, with no barrier": [0.0088, 0.044, 0.67, 5.1, 21, 75, 240], "still_changing_in_the_last_cycle": "50 °C", "earlier_cycles_that_did_grow_where_the_last_doesn't,_if_ten_or_more": {"150 °C": 29}, "C left in broken ligands by its first dose": [0, 0, 0, 0, 0, 0, 0], "at_150_°C_where_the_cycles_give_no_growth": {"left_on_each_nm2": {"Co(CO)*": 5.6, "Co*": 5.0, "CoCl*": 5.0}, "most_limiting_step": "CO* → CO(g), in the dose and purge of Co2(CO)8. Its barrier on the bare face is 1.71 eV. Made ten times faster both ways, it raises the growth a few cycles later from 0.046 to 0.1, the most of 6 tried that pile up no residue. Over the last 20 of 200 more cycles the mean growth is 0.1 with that haste, and 0.045 without."}}, "RPBE": {"outcomes": {"50 to 100 °C": "no growth of CoSi2", "125 °C": "no growth of CoSi2, with solid C favoured", "150 to 325 °C": "no growth of CoSi2", "350 °C": "unlimited growth, off the film's composition, with solid C favoured", "375 to 650 °C": "unlimited growth, off the film's composition"}, "°C": [100, 150, 200, 250, 300, 350, 400], "Co in a cycle": [0.015, 0.019, 0.025, 0.033, 0.049, 0.28, 1.1], "Si in a cycle": [0, 0, 0, 0, 0, 0, 0], "Co from the precursor alone, with no sink for its carbon": [0.015, 0.019, 0.024, 0.03, 0.042, 0.12, 0.61], "Co from the precursor alone, if its residues can form solids, and its carbon graphite, with no barrier": [0.015, 0.019, 0.024, 0.03, 0.042, 0.12, 0.61], "still_changing_in_the_last_cycle": "75 to 100 °C", "earlier_cycles_that_did_grow_where_the_last_doesn't,_if_ten_or_more": {"100 °C": 31, "125 °C": 13, "325 °C": 21}, "C left in broken ligands by its first dose": [0, 0, 0, 0, 0, 0, 0], "at_325_°C_where_the_cycles_give_no_growth": {"left_on_each_nm2": {"Co(CO)*": 5.4, "Co*": 5.0}, "most_limiting_step": "CO* → CO(g), in the dose and purge of Co2(CO)8. Its barrier on the bare face is 1.39 eV. Made ten times faster both ways, it raises the growth a few cycles later from 0.097 to 0.39, the most of 6 tried that pile up no residue. Over the last 20 of 200 more cycles the mean growth is 0.39 with that haste, and 0.096 without."}}, "rev-vdW-DF2, if every adsorbate crowds every other": {"50 °C": "no growth of CoSi2, with solid SiO2 favoured", "75 to 175 °C": "no growth of CoSi2", "200 to 650 °C": "unlimited growth, off the film's composition"}, "rev-vdW-DF2, if a metal atom can join or leave the film with one halogen, as at a kink": {"50 °C": "no growth of CoSi2, with solid SiO2 favoured", "75 to 200 °C": "no growth of CoSi2", "225 to 650 °C": "unlimited growth, off the film's composition, with solid C favoured"}}, "one_simulated_cycle": {"about": "Cycle 100 of rev-vdW-DF2's simulation at 225 °C, on each nm². Only the largest amounts are given.", "doses": [{"dose": "Co2(CO)8", "gases_given_off_less_taken_up": {"CO(g)": 1.7, "Co(CO)4(g)": -0.42}, "left_after_its_purge": {"Co(CO)*": 5.6, "Co*": 5.0, "CoCl*": 5.0}, "change_in_solids": {"Co(s)": 0.42}}, {"dose": "SiCl4", "gases_given_off_less_taken_up": {}, "left_after_its_purge": {"Co(CO)*": 5.6, "Co*": 5.0, "CoCl*": 5.0}, "change_in_solids": {}}, {"dose": "H2", "gases_given_off_less_taken_up": {}, "left_after_its_purge": {"Co(CO)*": 5.6, "Co*": 5.0, "CoCl*": 5.0}, "change_in_solids": {}}]}, "simulated_window_up_to_400_°C": {"rev-vdW-DF2": "none", "r²SCAN+rVV10": "none", "optB88-vdW": "none", "RPBE": "none", "agreement": "No functional has one.", "rev-vdW-DF2, if every adsorbate crowds every other": "none", "rev-vdW-DF2, if a metal atom can join or leave the film with one halogen, as at a kink": "none"}}